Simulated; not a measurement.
{"formula": "Th2Ni7", "space_group": "R-3m", "property": "magnetic ground state among collinear orders", "method": {"name": "r²SCAN", "program": "dft", "known_error": "On metals of V to Ni other than oxides and halides in our tests, it told rightly whether a magnet has a net moment or is an antiferromagnet in 82 of 96, made strong magnets' net moments 14% too large on average, and gave moments to 13 of 22 that have no magnetic order. Its competing phases and elements may have used any of our builds. Put on one zero, their energies agreed within 0.13 meV per atom in nine of ten, but about one magnetic run in fifty ended in another state."}, "notes": ["The moments are spins alone, and a site's is that within a sphere whose radius is about 0.4 of its atom's shortest bond.", "A label such as Th2 counts that element's sites, in the structure's order.", "The values with spin–orbit coupling rest on a further run, with no atom moved and the spins started along c. All the others leave it out.", "Moments that are too large can reverse the polarisation's sign, as they do in iron.", "In our tests r²SCAN made most magnetic metals' net moments too large, a few by over half. A weak moment can be several times too large, and even a large one may not be real."], "caution": "Some of these results are doubtful; see the notes after them.", "structure": {"cell": {"a": 4.953, "c": 36.733}, "sites": [["Th", "6c", 0, 0, 0.355], ["Th", "6c", 0, 0, 0.4506], ["Ni", "3a", 0, 0, 0], ["Ni", "6c", 0, 0, 0.1122], ["Ni", "6c", 0, 0, 0.2213], ["Ni", "9d", 0.5, 0, 0.5], ["Ni", "18h", 0.1663, 0.8337, 0.7244]], "relaxed_in": "r²SCAN", "starting_structure": "a calculated one from the Materials Project"}, "values": {"magnetic_order": "ferromagnetic", "kind_of_order_is_decided_in_this_method": false, "net_moment_μB_per_formula_unit": 0.68, "magnetisation_T": 0.061, "site_moments_μB": {"Th2": -0.04, "Ni2": 0.17, "Ni3": 0.16, "Ni4": 0.28, "Ni5": 0.05}, "spin_polarisation_at_fermi_level_percent": -42, "with_spin_orbit": {"sizes_of_spin_moments_μB": {"Ni": {"from": 0.0, "to": 0.32}}, "net_spin_moment_μB_per_formula_unit": 0.79}, "without_it_on_the_same_k_points": {"sizes_of_spin_moments_μB": {"Ni": {"from": 0.0, "to": 0.32}}, "net_spin_moment_μB_per_formula_unit": 0.78}, "list_of_orders": [{"order": "parallel spins", "energy_meV_per_magnetic_atom": 0}, {"order": "spins opposed in none of the Ni4–Ni4 pairs at 4.29 Å and all of the Ni2–Ni2 pairs at 8.24 Å", "energy_meV_per_magnetic_atom": 0.3}, {"order": "no moments", "energy_meV_per_magnetic_atom": 3.8}]}, "ground_state": {"method": "r²SCAN", "program": "dft", "energy_above_hull_meV_per_atom": 0}, "notes_on_the_results": {"notes": ["By their coarse meshes of k-points, the list's energies can be several meV off.", "The polarisation is averaged over about 0.1 eV, and is negative since it favours the minority spin.", "The magnetic order is undecided, since the lowest states are too close to rank with confidence. One of them has opposed spins and no net moment, and the values are for another. DFT often gives a metal weak moments that the real one lacks, so this one's may not be real.", "This is the lowest state found from 29 collinear starts. The list's distances and energies, per magnetic atom, are from rougher runs with fewer k-points, on the structure relaxed from parallel spins. With the full k-points, and relaxed only where that promised a gain, the best other state lies within 0.1 meV per magnetic atom of it. The list leaves out further states, from +4.2 up. The atoms that count as magnetic here are half of the Ni."]}}